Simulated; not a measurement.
{"formula": "MgZn4Ga5", "space_group": "C2/m", "property": "electric field gradients and quadrupole couplings", "method": {"name": "r²SCAN", "program": "dft", "known_error": "In our tests on 74 crystals, 83 quadrupole couplings of various elements lay typically 10% from the measured ones, and within 25% four times in five, though small ones can be far off."}, "notes": ["The gradients are for atoms at rest. Vzz is the tensor's principal value of largest size. A coupling is the size of eQVzz/h, for the isotope's tabulated quadrupole moment Q (Stone, IAEA, INDC(NDS)-0833, 2021). A site's number counts its element's sites in the structure's order."], "caution": "Some of these results are doubtful; see the notes after them.", "structure": {"cell": {"a": 15.985, "b": 4.13, "c": 7.335, "beta": 132.58}, "sites": [["Mg", "2a", 0, 0, 0], ["Zn", "4i", 0.1806, 0, 0.951], ["Zn", "4i", 0.481, 0, 0.2694], ["Ga", "2c", 0, 0, 0.5], ["Ga", "4i", 0.3116, 0, 0.479], ["Ga", "4i", 0.3007, 0, 0.8156]], "relaxed_in": "r²SCAN", "starting_structure": "a calculated one from the Alexandria database"}, "values": {"sites": {"Mg": {"Vzz_1e21_V_per_m2": 1.14, "asymmetry": 0.2, "isotope": "25Mg", "quadrupole_coupling_size_MHz": 5.46, "highest_NQR_line_MHz": 1.63}, "Zn1": {"Vzz_1e21_V_per_m2": 0.82, "asymmetry": 0.93, "isotope": "67Zn", "quadrupole_coupling_size_MHz": 2.42, "highest_NQR_line_MHz": 0.647}, "Zn2": {"Vzz_1e21_V_per_m2": -2.45, "asymmetry": 0.77, "isotope": "67Zn", "quadrupole_coupling_size_MHz": 7.22, "highest_NQR_line_MHz": 1.99}, "Ga1": {"Vzz_1e21_V_per_m2": 13.4, "asymmetry": 0.07, "Vzz_axis": "along a", "isotope": "69Ga", "quadrupole_coupling_size_MHz": 55.4, "highest_NQR_line_MHz": 27.7}, "Ga2": {"Vzz_1e21_V_per_m2": -3.2, "asymmetry": 0.11, "Vzz_axis": "at 25° to its shortest bond (to Zn)", "isotope": "69Ga", "quadrupole_coupling_size_MHz": 13.3, "highest_NQR_line_MHz": 6.64}, "Ga3": {"Vzz_1e21_V_per_m2": 3.82, "asymmetry": 0.39, "Vzz_axis": "at 63° to its shortest bond (to Zn)", "isotope": "69Ga", "quadrupole_coupling_size_MHz": 15.8, "highest_NQR_line_MHz": 8.1}}}, "ground_state": {"method": "r²SCAN", "program": "dft", "energy_above_hull_meV_per_atom": 102, "magnetic_order": "none"}, "notes_on_the_results": {"notes": ["By Löwdin's projections, Ga1's p orbital along the axis of Vzz holds 0.67 electrons, and the two across it 1.14 each on average; Ga2's p orbital along the axis of Vzz holds 0.89 electrons, and the two across it 0.66 each on average; Ga3's p orbital along the axis of Vzz holds 0.98 electrons, and the two across it 0.99 each on average. These counts move charge from anions to cations, so they compare only between sites with like neighbours, and to about 0.03 electron. In our tests such counts followed large changes of a gradient, but not always those of about 10%.", "At Mg, Zn1 and Zn2, a coarser mesh of k-points may change the gradient by up to a quarter, or by 0.04 × 10²¹ V/m² where it is small.", "Where the asymmetry is near 1, Vzz's sign and axis say little.", "The remaining notes are on the crystal's structure and ground state.", "The crystal's relaxation moved far from the starting structure."]}, "run_times": {"this_property": ["r²SCAN single point with electric field gradients, 2 runs (10 atoms): 25 s (2,304 k-points) and 25 s (1,120 k-points) on 16 vCPUs (AMD EPYC).", "r²SCAN single point (10 atoms, 525 k-points): 14 s on 16 vCPUs (AMD EPYC).", "Together these used 17 vCPU-minutes."]}}